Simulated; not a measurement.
{"formula": "Ce2W3O12", "space_group": "C2/c", "property": "band gap", "method": {"name": "HSE06, without phonons or spin–orbit coupling", "program": "dft", "known_error": "We have no test on such magnets, and in our tests on 44 magnetic insulators of 3d metals HSE06 missed the measured gap by 0.7 eV on average."}, "notes": ["Spin–orbit coupling, which is left out, splits a partly filled f shell, and may change this gap markedly.", "The remaining notes are on the crystal's structure and ground state.", "r²SCAN+U can choose the wrong magnetic order, or give one to a crystal that really has none."], "caution": "The crystal's structure or ground state is in some doubt; see the notes after the results.", "values": {"band_gap_eV": 3.07, "gap_type": "direct", "valence_top_at": "Γ", "conduction_bottom_at": "Γ", "least_direct_gap_eV": 3.07, "band_gap_with_spin_orbit_eV": null, "sizes_of_the_largest_moments_within_atomic_spheres_μB": {"Ce": 0.94}}, "structure": {"cell": {"a": 7.872, "b": 11.754, "c": 11.659, "beta": 109.66}, "sites": [["Ce", "8f", 0.1802, 0.1267, 0.0955], ["W", "4e", 0, 0.8827, 0.25], ["W", "8f", 0.1543, 0.3543, 0.5472], ["O", "8f", 0.0127, 0.0404, 0.8871], ["O", "8f", 0.0689, 0.3003, 0.9603], ["O", "8f", 0.1164, 0.2127, 0.4268], ["O", "8f", 0.1364, 0.4627, 0.4412], ["O", "8f", 0.192, 0.2044, 0.7805], ["O", "8f", 0.2229, 0.423, 0.6924]], "relaxed_in": "r²SCAN+U (U = 1 eV on Ce and 3 eV on W)", "starting_structure": "a measured one from the Crystallography Open Database"}, "ground_state": {"method": "r²SCAN+U", "program": "dft", "energy_above_hull_meV_per_atom": 0, "band_gap_eV": 1.57, "band_gap_with_spin_orbit_eV": 1.5, "magnetic_order": "ferromagnetic", "kind_of_order_is_decided_in_this_method": false}, "notes_on_the_results": {"notes": ["Both edges belong to the majority spin.", "HSE06 with spin–orbit coupling isn't set up here for magnets. The change that the coupling makes in r²SCAN+U would leave a gap of 3.00 eV, but what it does to this partly filled shell there needn't hold in HSE06.", "The remaining notes are on the crystal's structure and ground state.", "The magnetic order is undecided, since the lowest states are too close to rank with confidence."]}, "run_times": {"this_property": ["HSE06 single point with band energies (34 atoms, 18 k-points, bands at 4 k-points, spin-polarised): 81 min on 16 vCPUs (Intel Xeon Platinum 8259CL)."]}}